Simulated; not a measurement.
{"formula": "CoRh2TiO6", "space_group": "R3", "property": "electric field gradients and quadrupole couplings", "method": {"name": "r²SCAN+U (U = 2.3 eV on Co and 1.4 eV on Ti)", "program": "dft", "known_error": "In our tests on 74 crystals, none a known magnet or with a U, 83 quadrupole couplings lay typically 10% from the measured ones, but small ones can be far off, and in four salts with nearly degenerate d orbitals Fe's Mössbauer splittings were mostly 1.6 to 3 times too large."}, "notes": ["The gradients are for atoms at rest. Vzz is the tensor's principal value of largest size. A coupling is the size of eQVzz/h, for the isotope's tabulated quadrupole moment Q (Stone, IAEA, INDC(NDS)-0833, 2021). A site's number counts its element's sites in the structure's order.", "The gradients are those of the magnetic state, whose order, uneven filling of the orbitals or slight distortion can give a site a gradient or an asymmetry that the structure's symmetry forbids. Where it makes a site's atoms differ, the largest is given. An NQR line leaves out the hyperfine field of that order, which would split it.", "The remaining notes are on the crystal's structure and ground state.", "In our tests on oxides, the gap in r²SCAN with a U missed measured ones by 0.5 eV on average, and was about as often too wide as too narrow.", "r²SCAN+U can choose the wrong magnetic order, or give one to a crystal that really has none."], "caution": "The crystal's structure or ground state is in some doubt; see the notes after the results.", "structure": {"cell": {"a": 5.098, "c": 13.91}, "sites": [["Co", "3a", 0, 0, 0], ["Rh", "3a", 0, 0, 0.2023], ["Rh", "3a", 0, 0, 0.7016], ["Ti", "3a", 0, 0, 0.5033], ["O", "9b", 0.0015, 0.7025, 0.605], ["O", "9b", 0.007, 0.3223, 0.1105]], "relaxed_in": "r²SCAN+U (U = 2.3 eV on Co and 1.4 eV on Ti)", "starting_structure": "a calculated one from the Alexandria database"}, "values": {"sites": {"Co": {"Vzz_1e21_V_per_m2": 10.2, "asymmetry": 0.0, "Vzz_axis": "along c", "isotope": "59Co", "quadrupole_coupling_size_MHz": 103, "highest_NQR_line_MHz": 22.1}, "Rh1": {"Vzz_1e21_V_per_m2": -0.73, "asymmetry": 0.0}, "Rh2": {"Vzz_1e21_V_per_m2": -0.185, "asymmetry": 0.0}, "Ti": {"Vzz_1e21_V_per_m2": 2.21, "asymmetry": 0.0, "isotope": "49Ti", "quadrupole_coupling_size_MHz": 13.2, "highest_NQR_line_MHz": 2.83}, "O1": {"Vzz_1e21_V_per_m2": 8.82, "asymmetry": 0.39, "isotope": "17O", "quadrupole_coupling_size_MHz": 5.46, "highest_NQR_line_MHz": 1.59}, "O2": {"Vzz_1e21_V_per_m2": 7.4, "asymmetry": 0.57, "isotope": "17O", "quadrupole_coupling_size_MHz": 4.58, "highest_NQR_line_MHz": 1.3}}}, "ground_state": {"method": "r²SCAN+U", "program": "dft", "energy_above_hull_meV_per_atom": 33, "magnetic_order": "ferromagnetic", "kind_of_order_is_decided_in_this_method": false}, "notes_on_the_results": {"notes": ["By Löwdin's projections, Co's d orbitals hold 7.24 electrons, and dxy + dx²−y² − (dxz + dyz)/2 − dz² is +0.29, with z along the axis of Vzz. These counts move charge from anions to cations, so they compare only between sites with like neighbours, and to about 0.03 electron. A positive imbalance makes Vzz more positive, but uneven p orbitals, which aren't counted, often outweigh it.", "The remaining notes are on the crystal's structure and ground state.", "The magnetic order is undecided, since the lowest states are too close to rank with confidence.", "The gap depends on the order: in r²SCAN+U and on the same k-points, another state, with opposed spins and no net moment, has a gap that is 0.09 eV wider.", "The electrons with a U may settle in several states, and this is the lowest that a search found in this cell."]}, "run_times": {"this_property": ["r²SCAN+U single point with electric field gradients (10 atoms, 8×8×8 k-mesh, spin-polarised): 23 s on 16 vCPUs (AMD EPYC).", "r²SCAN+U single point (10 atoms, 8×8×8 k-mesh, spin-polarised): 31 s on 16 vCPUs (AMD EPYC).", "Together these used 14 vCPU-minutes."]}}